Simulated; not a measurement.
{"formula": "V4Mo2O13", "space_group": "P1", "property": "electric field gradients and quadrupole couplings", "method": {"name": "r²SCAN+U (U = 1 eV on V and 2.7 eV on Mo)", "program": "dft", "known_error": "In our tests on 74 crystals, none a known magnet or with a U, 83 quadrupole couplings lay typically 10% from the measured ones, but small ones can be far off, and in four salts with nearly degenerate d orbitals Fe's Mössbauer splittings were mostly 1.6 to 3 times too large."}, "notes": ["The gradients are for atoms at rest. Vzz is the tensor's principal value of largest size. A coupling is the size of eQVzz/h, for the isotope's tabulated quadrupole moment Q (Stone, IAEA, INDC(NDS)-0833, 2021). A site's number counts its element's sites in the structure's order.", "The gradients are those of the magnetic state, whose order, uneven filling of the orbitals or slight distortion can give a site a gradient or an asymmetry that the structure's symmetry forbids. Where it makes a site's atoms differ, the largest is given. An NQR line leaves out the hyperfine field of that order, which would split it.", "The remaining notes are on the crystal's structure and ground state.", "In our tests on oxides, the gap in r²SCAN with a U missed measured ones by 0.5 eV on average, and was about as often too wide as too narrow.", "r²SCAN+U can choose the wrong magnetic order, or give one to a crystal that really has none."], "caution": "Some of these results are doubtful; see the notes after them.", "values": {"sites": {"V1": {"Vzz_1e21_V_per_m2": -5.46, "asymmetry": 0.75, "Vzz_axis": "at 79° to its shortest bond (to O)", "isotope": "51V", "quadrupole_coupling_size_MHz": 6.87, "highest_NQR_line_MHz": 1.38}, "V2": {"Vzz_1e21_V_per_m2": -8.91, "asymmetry": 0.11, "Vzz_axis": "at 87° to its shortest bond (to O)", "isotope": "51V", "quadrupole_coupling_size_MHz": 11.2, "highest_NQR_line_MHz": 2.4}, "V3": {"Vzz_1e21_V_per_m2": -6.73, "asymmetry": 0.46, "Vzz_axis": "towards a neighbouring O", "isotope": "51V", "quadrupole_coupling_size_MHz": 8.46, "highest_NQR_line_MHz": 1.77}, "V4": {"Vzz_1e21_V_per_m2": 5.63, "asymmetry": 0.58, "Vzz_axis": "towards a neighbouring O", "isotope": "51V", "quadrupole_coupling_size_MHz": 7.08, "highest_NQR_line_MHz": 1.46}, "Mo1": {"Vzz_1e21_V_per_m2": 5.47, "asymmetry": 0.45, "isotope": "95Mo", "quadrupole_coupling_size_MHz": 2.91, "highest_NQR_line_MHz": 0.842}, "Mo2": {"Vzz_1e21_V_per_m2": 3.88, "asymmetry": 0.34, "isotope": "95Mo", "quadrupole_coupling_size_MHz": 2.06, "highest_NQR_line_MHz": 0.606}, "O1": {"Vzz_1e21_V_per_m2": 3.64, "asymmetry": 0.94, "isotope": "17O", "quadrupole_coupling_size_MHz": 2.26, "highest_NQR_line_MHz": 0.603}, "O2": {"Vzz_1e21_V_per_m2": 3.25, "asymmetry": 0.26, "isotope": "17O", "quadrupole_coupling_size_MHz": 2.01, "highest_NQR_line_MHz": 0.595}, "O3": {"Vzz_1e21_V_per_m2": -3.85, "asymmetry": 0.67, "isotope": "17O", "quadrupole_coupling_size_MHz": 2.38, "highest_NQR_line_MHz": 0.665}, "O4": {"Vzz_1e21_V_per_m2": 3.18, "asymmetry": 0.49, "isotope": "17O", "quadrupole_coupling_size_MHz": 1.97, "highest_NQR_line_MHz": 0.567}, "O5": {"Vzz_1e21_V_per_m2": 3.43, "asymmetry": 0.82, "isotope": "17O", "quadrupole_coupling_size_MHz": 2.12, "highest_NQR_line_MHz": 0.578}, "O6": {"Vzz_1e21_V_per_m2": -2.7, "asymmetry": 0.94, "isotope": "17O", "quadrupole_coupling_size_MHz": 1.67, "highest_NQR_line_MHz": 0.447}, "O7": {"Vzz_1e21_V_per_m2": -2.77, "asymmetry": 0.85, "isotope": "17O", "quadrupole_coupling_size_MHz": 1.71, "highest_NQR_line_MHz": 0.465}, "O8": {"Vzz_1e21_V_per_m2": -2.66, "asymmetry": 0.42, "isotope": "17O", "quadrupole_coupling_size_MHz": 1.65, "highest_NQR_line_MHz": 0.478}, "O9": {"Vzz_1e21_V_per_m2": 3.11, "asymmetry": 0.64, "isotope": "17O", "quadrupole_coupling_size_MHz": 1.93, "highest_NQR_line_MHz": 0.541}, "O10": {"Vzz_1e21_V_per_m2": -3.26, "asymmetry": 0.95, "isotope": "17O", "quadrupole_coupling_size_MHz": 2.02, "highest_NQR_line_MHz": 0.537}, "O11": {"Vzz_1e21_V_per_m2": 3.0, "asymmetry": 0.56, "isotope": "17O", "quadrupole_coupling_size_MHz": 1.86, "highest_NQR_line_MHz": 0.529}, "O12": {"Vzz_1e21_V_per_m2": -3.7, "asymmetry": 0.34, "isotope": "17O", "quadrupole_coupling_size_MHz": 2.29, "highest_NQR_line_MHz": 0.673}, "O13": {"Vzz_1e21_V_per_m2": -3.78, "asymmetry": 0.08, "isotope": "17O", "quadrupole_coupling_size_MHz": 2.34, "highest_NQR_line_MHz": 0.701}}}, "structure": {"cell": {"a": 5.064, "b": 5.226, "c": 9.137, "alpha": 99.43, "beta": 89.63, "gamma": 98.81}, "sites": [["V", "1a", 0, 0, 0], ["V", "1a", 0.1394, 0.7737, 0.6768], ["V", "1a", 0.5086, 0.2395, 0.2517], ["V", "1a", 0.7331, 0.1103, 0.6195], ["Mo", "1a", 0.0408, 0.718, 0.3205], ["Mo", "1a", 0.4609, 0.5124, 0.9103], ["O", "1a", 0.0115, 0.912, 0.5005], ["O", "1a", 0.2089, 0.4558, 0.3297], ["O", "1a", 0.2061, 0.9255, 0.1949], ["O", "1a", 0.2867, 0.321, 0.0391], ["O", "1a", 0.2827, 0.778, 0.8833], ["O", "1a", 0.4775, 0.3031, 0.7445], ["O", "1a", 0.4722, 0.8203, 0.6048], ["O", "1a", 0.602, 0.1795, 0.4139], ["O", "1a", 0.7123, 0.597, 0.2584], ["O", "1a", 0.7369, 0.122, 0.1122], ["O", "1a", 0.7894, 0.6347, 0.9693], ["O", "1a", 0.9353, 0.0217, 0.7832], ["O", "1a", 0.9712, 0.4698, 0.6383]], "relaxed_in": "r²SCAN+U (U = 1 eV on V and 2.7 eV on Mo)", "starting_structure": "a calculated one from the Open Quantum Materials Database"}, "ground_state": {"method": "r²SCAN+U", "program": "dft", "energy_above_hull_meV_per_atom": 101, "magnetic_order": "ferromagnetic", "kind_of_order_is_decided_in_this_method": false}, "notes_on_the_results": {"notes": ["By Löwdin's projections, V2's d orbitals hold 3.27 electrons, and dxy + dx²−y² − (dxz + dyz)/2 − dz² is −0.31, with z along the axis of Vzz; V3's d orbitals hold 3.24 electrons, and dxy + dx²−y² − (dxz + dyz)/2 − dz² is −0.24, with z along the axis of Vzz; V4's d orbitals hold 3.26 electrons, and dxy + dx²−y² − (dxz + dyz)/2 − dz² is +0.28, with z along the axis of Vzz. These counts move charge from anions to cations, so they compare only between sites with like neighbours, and to about 0.03 electron. A positive imbalance makes Vzz more positive, but uneven p orbitals, which aren't counted, often outweigh it.", "Where the asymmetry is near 1, Vzz's sign and axis say little.", "The remaining notes are on the crystal's structure and ground state.", "The magnetic order is undecided, since the lowest states are too close to rank with confidence.", "The gap depends on the order: in r²SCAN+U and on the same k-points, another state, with opposed spins and no net moment, has a gap that is 0.16 eV wider.", "The electrons with a U may settle in several states, and this is the lowest that a search found in this cell."]}, "run_times": {"this_property": ["r²SCAN+U single point with electric field gradients (19 atoms, 192 k-points, spin-polarised): 2.1 min on 16 vCPUs (AMD EPYC).", "r²SCAN+U single point (19 atoms, 192 k-points, spin-polarised): 2.1 min on 16 vCPUs (AMD EPYC).", "Together these used 68 vCPU-minutes."]}}